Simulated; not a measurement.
{"formula": "Hf2AgZn", "space_group": "P4mm", "property": "optical response and colour of a metal", "method": {"name": "r²SCAN", "program": "dft", "known_error": "In our tests on 21 metals, its reflectance near 633 nm missed the measured one by 4 percentage points in the median, but by 19 to 28 in copper, TiN and AuAl₂, and in an earlier test by 38 in VN."}, "notes": ["The spectrum is that of independent particles, without local fields or spin–orbit coupling. The free electrons' damping isn't calculated, but taken as 0.1 eV. The transitions between bands are smeared by 0.1 eV, and their lifetimes, which would smooth peaks and dips, are left out.", "A reflectance is a flat surface's at normal incidence, and the colour is that of its mirror reflection in daylight. They and ε are means over polarisations. The film is free-standing and has that mean ε, and the sunlight is AM1.5G. The sphere is far smaller than the wavelength, and a value for a range is a mean over photon energy. The dip is the lowest clear local minimum from 390 to 750 nm, and its place is only rough.", "r²SCAN puts the filled d bands of Ag too high, so any transitions from them begin too low, in a true metal by some tenths of an eV.", "The lowest plasmon is taken as the first energy at which ε₁ rises through zero with an ε₂ under 2, or under 5 if that zero is sharp. The strongest peak of energy loss can lie far higher. Over 8 eV ε₁ often grazes zero, so the plasmon can be many eV wide, and another zero could have counted. Its energy hasn't been tested against measurement."], "caution": "The crystal's structure or ground state is in some doubt; see the notes after the results.", "structure": {"cell": {"a": 3.144, "c": 7.624}, "sites": [["Hf", "1a", 0, 0, 0], ["Hf", "1b", 0.5, 0.5, 0.276], ["Ag", "1a", 0, 0, 0.5463], ["Zn", "1b", 0.5, 0.5, 0.7452]], "relaxed_in": "r²SCAN", "starting_structure": "a guess, made by putting other elements into a known structure and scaling its cell"}, "values": {"unscreened_plasma_energy_of_free_electrons_eV": 3.68, "least_unscreened_plasma_energy_over_polarisations_eV": 3.3, "polarisation_of_plasmon_and_onset": "across c", "lowest_plasmon_eV": 13.85, "interband_onset_eV": null, "reflectance_percent": {"450 nm": 59, "550 nm": 56, "633 nm": 53, "650 nm": 53}, "permittivity_at_633_nm": {"ε1": 5.0, "ε2": 23}, "dip_in_reflectance": {"wavelength_nm": 630, "reflectance_percent": 53}, "interband_ε2": {"0.5 eV": 49, "0.75 eV": 37, "1 eV": 32, "1.25 eV": 31, "1.5 eV": 26, "2 eV": 23, "3 eV": 18, "5 eV": 7.5}, "colour_CIELAB": {"L*": 79, "a*": -1, "b*": -3, "C*": 3}, "sunlight_absorbed_by_an_opaque_piece_percent": 42, "daylight_through_a_10_nm_film_percent": 18, "width_of_hyperbolic_range_eV": 0.0, "absorption_of_a_small_sphere_in_water_um2_per_um3": {"400 to 700 nm": 11, "700 to 1350 nm": 4.8}, "mean_interband_ε2_from_800_to_2500_nm": 34}, "ground_state": {"method": "r²SCAN", "program": "dft", "energy_above_hull_meV_per_atom": 43, "magnetic_order": "none"}, "notes_on_the_results": {"notes": ["The free electrons' plasma energy is 3.68 eV (3.8 across c and 3.3 along c). The plasmon is given for light polarised across c, where the crystal conducts best. That polarisation's ε₁ first rises through zero at 0.84 eV, but with an ε₂ of 30 that is too damped to count as a plasmon. The lowest zero that is sharp, or has little loss, is the plasmon at 13.85 eV.", "For light polarised across c, the ε₂ of the transitions between bands is already over 1 at 0.3 eV, the lowest energy that is looked at, so no onset is given. A clear window, in which it stays under 1 just above the plasmon, is looked for only where the plasmon lies under 5 eV.", "At 633 nm, depending on the polarisation, it reflects 50% across c and 57% along c, a contrast of 7 points.", "Between 0.5 and 5 eV, a small sphere of it in water absorbs with its most prominent peak at 4.04 eV, where its cross-section for each volume is 61 μm² per μm³ and ε is −1.4 + 4.1i for the polarisation that absorbs most. The sphere's plasmon needs ε₁ near −3.5 and a small ε₂.", "From 4.23 eV to 5.60 eV, ε₁ is negative for one polarisation and positive for another, and that is the widest of several such stretches. But to count as hyperbolic it has to be larger in size than ε₂ in both, and no such range is 0.05 eV wide. Within that stretch it comes nearest at 4.56 eV, where ε is −3.0 + 8.2i across c and 2.3 + 4.8i along c.", "The remaining notes are on the crystal's structure and ground state.", "The crystal's relaxation moved far from the starting structure."]}, "run_times": {"this_property": ["r²SCAN single point with independent-particle optics (4 atoms, 768 k-points, 192-point k-mesh for the optics, 75 bands, k·p interpolation between the k-points): 40 s on 4 vCPUs (AMD EPYC)."]}}